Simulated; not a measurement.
{"formula": "AlSb0.891P0.109", "space_group": "F-43m", "property": "random alloy", "of": {"alloy": "AlSb1-xPx", "x": 0.109}, "method": {"name": "r²SCAN+rVV10 on a special quasirandom cell of 110 atoms, at 0 K and without the entropy of mixing; the gap is HSE06's without spin–orbit coupling, self-consistent on one k-point, plus what a dense mesh adds in the end members, and with degenerate band edges averaged", "program": "The DFT code, and icet 4.0 for the arrangement", "known_error": "In our tests on 14 alloys of tetrahedral semiconductors, the gap (with spin–orbit coupling, where that was calculated) was on average 0.2 eV narrower than the measured one (mostly at low temperature); and outside the nitrides the bowing was on average 0.1 eV off, and usually too small."}, "notes": ["The distances are means over each shared site's 4 nearest atoms.", "Our list of phases has no other structure of this formula, so none was compared.", "Coordinates of k are in the reciprocal axes of the conventional cell."], "values": {"band_gap_eV": 1.7, "band_gap_with_spin_orbit_eV": 1.52, "gap_type": "indirect", "valence_top_at": "Γ", "conduction_bottom_at": "near k = (0.89, 0, 0)", "least_direct_gap_at_the_points_calculated_eV": 2.96, "gaps_to_the_conduction_edge_at_other_points_eV": {"L": 2.0}, "bowing_at_this_x_eV": 1.32, "end_members_gaps_in_this_structure_eV": {"AlSb": 1.76, "AlP": 2.36}, "mixing_energy_meV_per_atom": 19.7, "interaction_parameter_eV_per_shared_site": 0.404, "formation_energy_eV_per_atom": -0.272, "density_g_per_cm3": 4.11, "volume_Å3_per_atom": 28.07, "volume_above_vegards_law_percent": -0.3, "mean_nearest_neighbour_distances_Å": {"Al–Sb": 2.66, "Al–P": 2.43}}, "structure": {"cell": {"a": 6.078}, "sites": [["Al", "4a", 0, 0, 0], [{"Sb": 0.891, "P": 0.109}, "4c", 0.25, 0.25, 0.25]], "relaxed_in": "r²SCAN+rVV10", "starting_structure": "one between the relaxed AlSb and AlP, both begun in the structure of AlSb, which is a measured one from the Crystallography Open Database"}, "ground_state": {"method": "r²SCAN+rVV10", "program": "dft", "energy_above_hull_meV_per_atom": 20}, "notes_on_the_results": {"notes": ["The gap with spin–orbit coupling is HSE06's, less the 0.18 eV that the coupling takes from r²SCAN+rVV10's gap in this cell.", "The structure is the supercell's average, in AlSb's symmetry, and the atoms lie up to 0.30 Å from its sites. A learned potential took the relaxation's first steps, and DFT finished it.", "The formation energy is relative to fcc Al, black P (measured enthalpies start from red P or else from white P, which lies higher) and rhombohedral Sb."]}, "run_times": {"this_property": ["r²SCAN+rVV10 single point, 7 runs (2 atoms): from 1 s (1,024 k-points) to 6 s (6×6×6 k-mesh, spin-polarised) on 4 vCPUs, summing to 26 s.", "r²SCAN+rVV10 relaxation, 2 runs (2 atoms, 6×6×6 k-mesh, 4 steps): 6 to 7 s each on 4 vCPUs.", "r²SCAN+rVV10 relaxation (110 atoms, 2×2×2 k-mesh, 4 steps): 30 min on 16 vCPUs (AMD EPYC).", "r²SCAN+rVV10 single point with band energies, 8 runs (2 atoms): from 1 s (6×6×6 k-mesh, bands at 68 k-points) to 3 s (55 k-points, bands at 5 k-points) on 4 vCPUs, summing to 14 s.", "r²SCAN+rVV10 single point with band energies (110 atoms, 1 k-point, bands at 12 k-points): 22 min on 16 vCPUs (Intel Xeon).", "r²SCAN+rVV10+SOC single point with band energies, 4 runs (2 atoms): from 4 s (55 k-points, bands at 5 k-points) to 14 s (5×5×5 k-mesh, bands at 9 k-points) on 4 vCPUs, summing to 36 s.", "r²SCAN+rVV10+SOC single point with band energies (110 atoms, 1 k-point, bands at 2 k-points): 29 min on 32 vCPUs (AMD EPYC).", "The learned potential PET-MAD, first guess at the structure, which DFT may not use (2 atoms): 13 s on 4 vCPUs (Intel Xeon).", "The learned potential PET-MAD, relaxations of the shaken end members, with the choice of their supercell (110 atoms): 39 s on 4 vCPUs (Intel Xeon).", "HSE06 single point with band energies, 4 runs (2 atoms, bands at 5 k-points): from 8 s (6×6×6 k-mesh) to 26 s (55 k-points) on 16 vCPUs, summing to 68 s.", "icet and the learned potential PET-MAD, search for a special quasirandom structure, and its relaxation to start DFT from (110 atoms): 37 s on 4 vCPUs (Intel Xeon).", "HSE06 single point with unfolded bands (110 atoms, 1 k-point, bands at 4 k-points): 48 min on 32 vCPUs (Intel Xeon).", "Together these used 55 vCPU-hours.", "Of these, the runs added for a random alloy's supercell used 55 vCPU-hours.", "Its runs, timed or not, include those on its pure end members."]}}